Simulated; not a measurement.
{"formula": "Y2ZrS5", "space_group": "Pnma", "property": "spin–orbit splittings at the band edges", "method": {"name": "r²SCAN with spin–orbit coupling", "program": "dft", "known_error": "In our tests on 11 semiconductors with no atom heavier than tellurium, r²SCAN's split-off energies were typically 5% under the measured ones (in Carrier and Wei, arXiv:cond-mat/0403409), while its gaps are usually too narrow, and its spin splittings have had only one test against measurement (Sakano et al., arXiv:1205.3005)."}, "notes": ["The bands, and so the gap, were made self-consistent with spin–orbit coupling, with no atom moved.", "The crystal has an inversion, which with time reversal keeps every level twofold, so no band's spins are split.", "The remaining notes are on the crystal's structure and ground state.", "The gap in r²SCAN is typically 20 to 30% too narrow, by our tests."], "values": {"r²SCAN_gap_without_the_coupling_eV": 1.57, "r²SCAN_gap_with_the_coupling_eV": 1.56, "valence_top_at": "Γ", "conduction_bottom_at": "Γ", "valence_spin_splitting_meV": 0, "valence_spin_splitting_coefficient_α_eV_Å": 0, "conduction_spin_splitting_meV": 0, "conduction_spin_splitting_coefficient_α_eV_Å": 0}, "structure": {"cell": {"a": 11.599, "b": 7.752, "c": 7.267}, "sites": [["Y", "8d", 0.1791, 0.0026, 0.0201], ["Zr", "4c", 0.494, 0.25, 0.0774], ["S", "4c", 0.208, 0.25, 0.3084], ["S", "4c", 0.3186, 0.25, 0.8305], ["S", "4c", 0.497, 0.25, 0.4487], ["S", "8d", 0.0949, 0.0366, 0.6597]], "relaxed_in": "r²SCAN", "starting_structure": "a calculated one from the Materials Project"}, "ground_state": {"method": "r²SCAN", "program": "dft", "energy_above_hull_meV_per_atom": 0, "magnetic_order": "none"}, "notes_on_the_results": {"notes": ["Without the coupling, neither edge is a threefold level that lies clear of the other bands, so no split-off energy is given."]}, "run_times": {"this_property": ["r²SCAN+SOC single point with band energies (32 atoms, 18 k-points, with a search for the band edges over many further k-points): 26 s on 16 vCPUs (AMD EPYC)."]}}